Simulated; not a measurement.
{"formula": "RbI", "space_group": "Pm-3m", "property": "refractive index and optical absorption", "method": {"name": "r²SCAN with spin–orbit coupling, by independent particles, with the shift that would give HSE06's gap without the coupling, and without excitons, local fields or phonons", "program": "dft", "known_error": "In our tests it missed 15 measured gaps of compounds of Tl, Pb or Bi by 0.4 eV on average, mostly too low, and eight refractive indices were 4% too high."}, "notes": ["Each transition is smeared by 0.1 eV, which limits how well an onset is placed.", "The onsets rest on HSE06's gap, which is too narrow in such halides, and leave out excitons, which lower a real edge and so take back part of that error. In our tests on five, that gap lay from 1.5 eV under the measured edge of absorption to 0.3 above it.", "The remaining notes are on the crystal's structure and ground state.", "The gap of a halide in r²SCAN+rVV10 is typically 25 to 35% too narrow, by our tests."], "values": {"refractive_index_at_long_wavelengths": 1.82, "electronic_permittivity": 3.3, "refractive_index_at_589_nm": 1.86, "abbe_number": 26, "onset_of_direct_absorption_at_1_per_μm_eV": 4.54, "onset_above_band_gap_eV": 0.06, "onset_of_direct_absorption_at_10_per_μm_eV": 5.34, "direct_absorption_at_589_nm_per_μm": 0, "efficiency_of_an_ideal_solar_cell_0.5_μm_thick_by_direct_absorption_percent": 0.0}, "measured": ["Measured on RbI (phase not stated): electronic permittivity 2.6 (from n squared).", "Measured on RbI (Fm-3m): electronic permittivity 2.6 (table mostly at 300 K).", "Measured on RbI (rocksalt, Fm-3m): refractive index 1.65 (single crystal).", "Measured on RbI (Fm-3m): refractive index 1.73 (at 351 nm).", "Measured on RbI (Fm-3m): refractive index 1.6474 (at 589.3 nm)."], "structure": {"cell": {"a": 4.368}, "sites": [["Rb", "1a", 0, 0, 0], ["I", "1b", 0.5, 0.5, 0.5]], "relaxed_in": "r²SCAN+rVV10", "starting_structure": "a calculated one from the Materials Project"}, "ground_state": {"method": "r²SCAN+rVV10", "program": "dft", "energy_above_hull_meV_per_atom": 0, "magnetic_order": "none"}, "notes_on_the_results": {"notes": ["Every transition is moved up by 0.30 eV, which without the coupling would make the least direct gap 4.83 eV, as in HSE06. The coupling narrows r²SCAN's least direct gap by 0.32 eV, to 4.21 eV, which the shift makes 4.51 eV. It narrows r²SCAN's band gap by 0.08 eV, and the same change turns the 4.56 eV in HSE06 into 4.48 eV.", "Up to 12 eV, the mean ε₂, smoothed by 0.1 eV, has peaks of 7.3 at 6.9 eV, 5.4 at 7.9 eV and 4.6 at 9.2 eV.", "Without the coupling, by the same functional and shift, absorption would reach 1 per μm at 4.83 eV, which is 0.27 eV above its band gap of 4.56 eV; the index at 589 nm would be 1.86; the Abbe number would be 26.4; a film's efficiency would be 0.0%."]}, "run_times": {"this_property": ["r²SCAN single point, 2 runs (2 atoms): 4 s (108 k-points) and 5 s (500 k-points) on 4 vCPUs (AMD EPYC).", "r²SCAN single point with band energies, 3 runs (2 atoms, 108 k-points): from 3 s (bands at 7 k-points) to 10 s (bands at 48 k-points) on 4 vCPUs, summing to 17 s.", "HSE06 single point with band energies (2 atoms, 54 k-points, bands at 2 k-points): 5 s on 16 vCPUs (AMD EPYC).", "r²SCAN+SOC single point with band energies (2 atoms, 108 k-points, with a search for the band edges over many further k-points): 8 s on 4 vCPUs (AMD EPYC).", "r²SCAN+SOC single point with independent-particle optics (2 atoms, 256 k-points, 55,296-point k-mesh for the optics, 56 bands): 63 s on 16 vCPUs (AMD EPYC).", "r²SCAN single point with independent-particle optics (2 atoms, 256 k-points, 55,296-point k-mesh for the optics, 28 bands): 16 s on 16 vCPUs (AMD EPYC).", "r²SCAN single point with independent-particle optics (2 atoms, 256 k-points, 28 bands, k·p interpolation between the k-points): 9 s on 4 vCPUs (AMD EPYC).", "Together these used 25 vCPU-minutes."]}}